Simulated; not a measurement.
{"material": "amorphous C₆₁B₂₄N₁₅ at 3.048 g/cm³", "nominal_atomic_percent": {"B": 24.0, "C": 61.0, "N": 15.0}, "how_its_cells_were_made": "Learned potentials (NEPs) cooled 6 melts of about 101 atoms (starting temperature 4800 to 5400 K) at 10 to 180 K/ps, at the stated density. Of several coolings of each, the amorphous one of lowest energy was annealed by the learned potential PET-MAD. The amorphous ones were 4 from NEP89. VASP, in r²SCAN+rVV10 without spin, then relaxed each glass's atoms at 0 K. Springs hindered gas molecules from forming while it was hot. The density is an input. So fast a quench leaves far more dangling bonds than a real film has, and the composition may really crystallise or unmix.", "cells": 4, "density": {"method": "It's an input.", "g_per_cm3": 3.05}, "pressure": {"method": "The static pressure at that density, in r²SCAN+rVV10 by our DFT code.", "known_error": "It was within 1.5 GPa of VASP's in 19 films. It depends on the quench, and isn't a prediction of a deposited film's stress.", "caution": "Some of these results are doubtful; see the notes after them.", "gpa": 13.8, "notes_on_the_results": {"caution": ["At this density the quenched network is strongly compressed, so the values below aren't those of a film that is free of stress."]}}, "thermal_conductivity": {"method": "Calculated by the harmonic theory of Allen and Feldman, in r²SCAN+rVV10 without spin, by our plane-wave PAW DFT code. That relaxed each cell's atoms again at its volume, to 0.003 eV/Å, and found its force constants by perturbation theory, at 500 eV and the k-point (¼, ¼, ¼). They were interpolated to 4×4×4 wavevectors, with the long-ranged forces of the Born charges. Those forces are left out in cells 2 and 3, where the filled and empty levels at that k-point, which may be a defect's, lie within 0.5 eV, and the levels there are smeared by 0.05 eV. A mode's diffusivity sums its couplings to the others by the heat flux, and we gave that sum's delta function a Gaussian's standard deviation of 2.7 to 2.8 meV, which is four spacings of the lower half of the modes. The modes have Bose–Einstein statistics, and the structure is frozen at every temperature. Anharmonicity, the long free paths of sound waves, any electrons' heat and a film's interfaces are left out.", "known_error": "It failed its check, and can read far too low. For 17 films of silicon nitride, silicon and carbon at room temperature, it gave a median 0.7 of the measured value, and 0.4 to 1.0 for eight in ten. It told them apart no better than one constant does. Hydrogenated silicon came out at a third of the measured value, and a bulk diamond-like carbon at under a tenth. Three carbon films read 0.8 to 1.5 at room temperature, and 0.4 to 0.9 at 100 K.", "numerical_tests": "In tests on ten networks' cells, more k-points moved the value at 300 K by 1% or less, and the Born charges' forces by up to 3%. Twice the atoms raised silicon's by 11%. VASP's force constants, with our own sum, agreed within about 1% in one cell.", "cautions": ["Some of these results are doubtful; see the notes after them."], "at_300_k_w_per_m_k": 2.11, "its_standard_error_over_the_cells": 0.02, "by_cell_at_300_k_w_per_m_k": {"1": 2.12, "2": 2.06, "3": 2.16, "4": 2.1}, "thermal_diffusivity_at_300_k_mm2_per_s": 0.953, "by_temperature_w_per_m_k": {"100 K": 0.452, "150 K": 0.887, "200 K": 1.34, "250 K": 1.76, "300 K": 2.11, "400 K": 2.64, "500 K": 2.99, "600 K": 3.23}, "notes_on_the_results": {"cautions": ["In every cell, halving or doubling the Gaussian changes the value at 300 K by 10 to 16%.", "In every cell, halving or doubling the Gaussian changes the value at 100 K by 35 to 47%."]}}, "minimum_thermal_conductivity": {"method": "Cahill and Pohl's formula, for comparison, with the speeds of sound from Voigt's averages of VASP's r²SCAN+rVV10 elastic constants. For those a learned potential proposed how the ions follow a strain.", "known_error": "For 17 films, the value at 300 K was a median 0.75 of the measured one, and 0.55 to 1.5 for eight in ten. It told them apart no better than one constant does.", "longitudinal_and_transverse_speeds_km_per_s": [14.9, 9.0], "at_300_k_w_per_m_k": 1.9, "at_high_temperature_w_per_m_k": 5.2}, "thermodynamics": {"method": "Our harmonic sums over the same r²SCAN+rVV10 modes of our DFT code, at constant volume.", "known_error": "They weren't checked against measurements. They leave out anharmonicity, expansion, the glass transition and the configurational entropy.", "heat_capacity_j_per_g_k": {"100 K": 0.0747, "150 K": 0.203, "200 K": 0.368, "250 K": 0.549, "300 K": 0.727, "400 K": 1.04, "500 K": 1.28, "600 K": 1.46}, "vibrational_entropy_at_300_k_j_per_k_and_mole_of_atoms": 4.51, "zero_point_energy_mev_per_atom": 160.0}, "vibrations": {"method": "Our sums over the same harmonic r²SCAN+rVV10 modes and Allen–Feldman diffusivities of our DFT code, with the cells pooled. A participation ratio is 1 where all atoms share a mode's energy equally.", "known_error": "They weren't checked against measurements. In four cells of various glasses, VASP's wavenumbers agreed within about 5 cm⁻¹ (root mean square). So small a cell describes the lowest band poorly, and overstates a localised mode's participation ratio.", "columns": ["per cent of the modes", "their mean diffusivity in mm²/s", "per cent of the conductivity at 300 K", "their mean participation ratio at Γ", "per cent of the infrared intensity at Γ, by the Born charges of cells 1 and 4"], "by_wavenumber_per_cm": {"0 to 100": [0.1, 8.469, 2.1, null, 0.0], "100 to 200": [1.0, 3.697, 10.8, 0.12, 1.4], "200 to 300": [3.2, 1.737, 14.7, 0.33, 1.6], "300 to 400": [5.5, 1.144, 15.0, 0.44, 2.1], "400 to 500": [7.3, 0.985, 14.8, 0.47, 3.0], "500 to 600": [8.8, 0.896, 13.6, 0.52, 3.8], "600 to 700": [9.6, 0.813, 11.1, 0.52, 5.5], "700 to 800": [9.5, 0.732, 7.8, 0.51, 7.3], "800 to 900": [9.1, 0.619, 5.0, 0.47, 7.2], "900 to 1000": [9.2, 0.448, 2.8, 0.41, 11.8], "1000 to 1100": [9.9, 0.306, 1.5, 0.38, 13.7], "1100 to 1200": [8.9, 0.201, 0.7, 0.32, 11.5], "1200 to 1300": [7.4, 0.126, 0.3, 0.23, 9.4], "1300 to 1400": [4.9, 0.07, 0.1, 0.14, 6.8], "1400 to 1500": [3.0, 0.029, 0.0, 0.07, 9.6], "1500 to 1600": [1.7, 0.015, 0.0, 0.05, 3.9], "1600 to 1700": [0.9, 0.012, 0.0, 0.05, 1.3], "1700 to 1800": [0.1, 0.001, 0.0, 0.02, 0.0]}}, "notes_on_the_results": {"remarks": ["2 of the 6 melts ended with crystallites or stacked layers, and are left out."]}, "run_times": ["r²SCAN+rVV10 relaxation, perturbation theory with a field and Allen–Feldman sums in our DFT code, 2 runs (102 atoms): 369 to 406 s each on 16 vCPUs (AMD EPYC).", "r²SCAN+rVV10 relaxation, perturbation theory and Allen–Feldman sums in our DFT code, 2 runs (98 to 102 atoms): 254 to 277 s each on 16 vCPUs (AMD EPYC)."]}